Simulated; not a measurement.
{"formula": "MoCoB", "space_group": "Pnma", "property": "vacancy", "of": {"defect": "B vacancy", "charge": 0}, "method": {"name": "r²SCAN supercell, relaxed in a fixed cell", "program": "dft", "known_error": "In 25 pure metals the vacancy's energy was 0.3 eV from the measured one on average and up to 1.1 eV off; no alloy or metallic compound was checked, and of magnetic compounds only two oxides, whose O vacancies were 0.3 and 0.9 eV too high."}, "notes": ["It is in a supercell of 72 atoms that repeats every 9.3 Å.", "In the compound the chemical potential of B is at most its element's, and wherever it is lower, the vacancy costs less by as much.", "The remaining notes are on the crystal's structure and ground state.", "r²SCAN puts the magnetic metals Cr, Fe and Co too low in energy beside many of their compounds, so one that has been made can seem unstable, most of all where that element is among its competing phases."], "caution": "Some of these results are doubtful; see the notes after them.", "structure": {"cell": {"a": 5.708, "b": 3.223, "c": 6.565}, "sites": [["Mo", "4c", 0.027, 0.25, 0.174], ["Co", "4c", 0.143, 0.25, 0.5577], ["B", "4c", 0.2732, 0.25, 0.8755]], "relaxed_in": "r²SCAN", "starting_structure": "a measured one from the Crystallography Open Database"}, "values": {"formation_energy_with_its_atom_put_in_its_element_eV": 2.86, "the_same_with_no_atom_moved_eV": 2.99, "element_as": "α-rhombohedral B (space group R-3m)", "change_of_net_moment_muB": null}, "ground_state": {"method": "r²SCAN", "program": "dft", "energy_above_hull_meV_per_atom": 5, "magnetic_order": "none"}, "notes_on_the_results": {"notes": ["Relaxing moves the nearest atoms: 4 Co by between 0.08 Å inwards and 0.04 Å outwards; 5 Mo by 0.01 Å inwards on average.", "A learned potential (PET-OMat) gave DFT its first guess, and found no other low minimum by pushing the atoms around this vacancy.", "It came out with a moment of 0.8 μB, which isn't settled, since r²SCAN gives false moments to some non-magnetic metals."]}, "run_times": {"this_property": ["The learned potential PET-OMat, relaxations of a supercell with a vacancy (71 atoms, 1 defect position): 42 s on 16 vCPUs (AMD EPYC).", "r²SCAN relaxation in a fixed cell, 3 runs (24 k-points): from 60 s (72 atoms, 4 steps) to 4.3 min (71 atoms, spin-polarised, 5 steps) on 16 vCPUs (AMD EPYC), summing to 6.3 min.", "r²SCAN single point, 6 runs: from 48 s (12 atoms, 1,470 k-points) to 19 min (71 atoms, 245 k-points, spin-polarised) on 16 vCPUs (AMD EPYC), summing to 34 min.", "r²SCAN single point (12 atoms, 144 k-points): 13 s on 4 vCPUs (AMD EPYC).", "Together these used 11 vCPU-hours.", "Its runs, timed or not, include those on the perfect crystal, but not any shared ones behind its element's energy."]}}